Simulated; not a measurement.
{"formula": "Sr2CaP2", "space_group": "Cmc2_1", "property": "second-order optical susceptibility", "method": {"name": "r²SCAN perturbation theory to third order, for the electrons at low frequency with the ions held, on the structure from r²SCAN+rVV10", "program": "The DFT code, with our own scripts for the figures over directions", "known_error": "In our tests on 17 crystals with gaps over 1.5 eV in r²SCAN, a main entry was typically 15% from the one measured with infrared light and at worst 3 times it, in NaNO₂, and small entries were far rougher."}, "notes": ["The response has local fields but no excitons, and keeps r²SCAN's own gap, which is about 1.8 eV on its k-mesh, though a mesh can miss the band edges.", "d is half of χ⁽²⁾, in Voigt's notation with x, y and z along a, b and c. Symmetry, and Kleinman's at low frequency, gives the entries that aren't listed, and all change sign in the inverted crystal.", "A powder's d is Kurtz and Perry's root mean square over orientations, which ignores phase matching. The largest d is a size, without its sign.", "The remaining notes are on the crystal's structure and ground state.", "The gap in r²SCAN+rVV10 is typically 20 to 30% too narrow, by our tests."], "structure": {"cell": {"a": 4.49, "b": 17.116, "c": 7.728}, "sites": [["Sr", "4a", 0, 0.0436, 0], ["Sr", "4a", 0, 0.2034, 0.3419], ["Ca", "4a", 0, 0.4033, 0.1477], ["P", "4a", 0, 0.1792, 0.7453], ["P", "4a", 0, 0.4407, 0.7902]], "relaxed_in": "r²SCAN+rVV10", "starting_structure": "a calculated one, made by putting other elements into a structure from the Materials Project or the Crystallography Open Database and relaxing it with the learned potential PET-OMat"}, "values": {"powder_d_pm_per_V": 4.53, "largest_d_with_pump_and_harmonic_polarised_alike_pm_per_V": 6.45, "light_polarised_for_that_d": "along c", "d_pm_per_V": {"d33": 6.45, "d32": -6.06, "d31": -2.49}, "refractive_indices_for_light_polarised": {"along a": 2.522, "along b": 2.511, "along c": 2.541}, "miller_ratio_pm_per_V": 0.029}, "ground_state": {"method": "r²SCAN+rVV10", "program": "dft", "energy_above_hull_meV_per_atom": 23, "magnetic_order": "none"}, "notes_on_the_results": {"notes": ["Miller's ratio is the powder's d over the cube of the mean linear susceptibility. The run bounds its own numerical error at 0.01 pm/V in an entry of d."]}, "run_times": {"this_property": ["r²SCAN DFPT Raman tensors and χ⁽²⁾ with their ground state (10 atoms, 75 k-points, 486-point k-mesh for the density and further k-points of its own for the field's response): 5.5 min on 16 vCPUs (AMD EPYC)."]}}